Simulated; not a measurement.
{"formula": "KTaS5", "space_group": "P2_1/c", "property": "point defect", "of": {"defect": "K vacancy", "site": ["K", "4e", 0.3496, 0.6371, 0.9323]}, "method": {"name": "r²SCAN supercell at one k-point, searched from several starting structures in PBEsol, corrected for its size, and set against HSE06's band edges", "program": "VASP 6.6.1, with our DFT code for the band edges and the permittivity, and pydefect 0.10.1 for the correction"}, "notes": ["The remaining notes are on the crystal's structure and ground state.", "The gap in r²SCAN is typically 20 to 30% too narrow, by our tests."], "caution": "Some of these results are doubtful; see the notes after them.", "structure": {"cell": {"a": 15.388, "b": 6.466, "c": 15.615, "beta": 120.47}, "sites": [["K", "4e", 0.1493, 0.1392, 0.0852], ["K", "4e", 0.3496, 0.6371, 0.9323], ["Ta", "4e", 0.0362, 0.0659, 0.7444], ["Ta", "4e", 0.4649, 0.5815, 0.7084], ["S", "4e", 0.0402, 0.6508, 0.3775], ["S", "4e", 0.0572, 0.5966, 0.1094], ["S", "4e", 0.1112, 0.7308, 0.7378], ["S", "4e", 0.1237, 0.1622, 0.3751], ["S", "4e", 0.2046, 0.2167, 0.8128], ["S", "4e", 0.297, 0.7385, 0.6056], ["S", "4e", 0.3754, 0.6464, 0.2496], ["S", "4e", 0.3885, 0.2471, 0.6263], ["S", "4e", 0.4453, 0.083, 0.0538], ["S", "4e", 0.4594, 0.1342, 0.3372]], "relaxed_in": "r²SCAN", "starting_structure": "a measured one from the Crystallography Open Database"}, "values": {"host_band_gap_eV": 2.42, "stable_charges": [1, -1], "further_charges_may_be_stable": true, "transition_levels": [{"charges": "+1/-1", "above_valence_band_eV": 0.53, "below_conduction_band_eV": 1.89}], "formation_energy_with_fermi_level_at_valence_band_top_eV": {"+1": 0.35, "-1": 1.41}, "formation_energy_with_fermi_level_in_mid_gap_eV": 0.2, "growth_for_these_energies": {"favours_the_defect": "most", "chemical_potentials_from_elements_at_0_K_eV": {"K": -2.88}, "in_equilibrium_with": ["elemental S", "solid TaS₃"]}, "opposite_growth": {"chemical_potentials_from_elements_at_0_K_eV": {"K": -2.71}, "in_equilibrium_with": ["solid K₃Ta₂S₁₁ from the Materials Project", "solid KTaS₃ from our own calculations"], "adds_to_formation_energy_eV": 0.17}}, "ground_state": {"method": "r²SCAN", "program": "our DFT code", "energy_above_hull_meV_per_atom": 0, "magnetic_order": "none"}, "notes_on_the_results": {"notes": ["Charges from +3 to −1 were calculated, in a supercell of 112 atoms whose images lie 12.9 Å apart. There, at one mean-value k-point, away from Γ, VASP relaxed 13 defect structures with PBEsol, and then, with r²SCAN, the best at each charge that the defect held. A relaxation stops, often at its first step in the second functional, once it is predicted to gain under 4 meV more in the first or 8 meV in the second, and that gain is counted. One that runs out of steps may have up to 50 meV left. The size correction (after Kumagai and Oba) uses a static permittivity taken as 6.7 to 13.0 by axis. In our DFT code's perturbation theory with r²SCAN a polar vibration is too near zero in frequency to fix the permittivity, and that vibration is taken as real and very soft. Of two sites it is on the one that is lowest at a charge of +1, by 0.05 eV in PBEsol. Its other charges were started only there, and on another site its levels may differ.", "Aligned by the mean electrostatic potential, HSE06's valence-band top lies 0.37 eV below r²SCAN's, and its conduction-band bottom 0.26 eV above r²SCAN's, whose gap is 1.79 eV with the supercell's settings. These values leave out spin–orbit coupling, which hardly changes the ground state's gap. Unless it is said below, a deep level stays put while those edges move, so its depth changes by that edge's shift.", "The level (+1/−1) takes more than one electron at once, but there the charge 0 lies 0.02 eV higher with its hole self-trapped (and its self-interaction taken out), so near that a negative U isn't shown.", "At a charge of +1, one S atom nearby moves 1.1 Å towards the site, and then has 2 S at 2.04 to 2.13 Å. At a charge of −1, its 11 nearest S (at first 3.27 to 3.97 Å away) move by under 0.05 Å on average.", "The following capture's numbers are only for information, and aren't settled, since one of its two states is never stable. At a charge of 0 the defect can capture an electron from the conduction-band bottom, which frees 1.91 eV. The atoms then move, by 4.2 amu^½ Å in mass-weighted distance, and give 0.29 eV to phonons, so the emission peaks at 1.62 eV. Of that relaxation, 0.10 eV is the correction for the cell's size, mostly for the ions' polarisation beyond it. The motion and its forces are only those within the cell. By the forces that set off that motion, the phonons' mean energy is 25 meV, and so the Huang–Rhys factor is 12. That makes the band 0.20 eV wide at half its height in the cold, and 0.30 eV at 300 K. The two states' parabolas cross 2.3 eV up, which is the classical barrier to capture without light. Any error in HSE06's gap passes into these energies. This capture is at the level (0/−1), 0.52 eV above the valence-band top and 1.91 eV below the conduction-band bottom. That isn't among the levels above, since the state at a charge of 0 misses being stable by 0.02 eV where it comes nearest. In that state the hole traps itself. 36% of its orbital is on one S, with 17% in all on two more S nearby. The first S's 2 bonds to Ta, of 2.46 Å, change by between −0.01 and +0.08 Å, and its bond to K, of 3.15 Å, lengthens by 0.14 Å.", "With the Fermi level at the valence-band top, the formation energy is 0.90 eV at a charge of 0. By these runs that charge is never stable.", "With the Fermi level less than 1.01 eV below the conduction-band bottom its energy is below zero, so it would form until it had pushed the Fermi level back.", "Only the nearest neighbours are listed, so longer bonds may be left out. HSE06 often makes so wide a gap too narrow, by a few tenths of an eV or, in the widest, by over 2 eV, so levels may lie further from one edge or both than is given, and one just inside the true gap may be missed. The edges' error also passes into the formation energies of charged states, and of those with a shallow or localised carrier."], "on_the_method": {"known_error": "This sort of defect wasn't checked systematically, but donors' levels deeper than 0.1 eV were 0.4 eV from measured ones on average, and anion vacancies' 0.6 eV; formation energies were 0.5 eV off for Schottky and Frenkel pairs, nearly all in halides, and a like calculation of neutral oxygen vacancies was 0.8 eV off."}}, "run_times": {"this_property": ["Our DFT code, r²SCAN single point (56 atoms, 12 k-points): 2.0 min on 16 vCPUs (Intel Xeon).", "Our DFT code, HSE06 single point with band energies (56 atoms, 9 k-points, bands at 3 k-points): 20 min on 32 vCPUs (Intel Xeon).", "Our DFT code, r²SCAN single point with band energies (56 atoms, 20 k-points, bands at 4 k-points): 38 s on 16 vCPUs (Intel Xeon).", "Our DFT code, r²SCAN DFPT Γ-point phonons, permittivity and Born charges with their ground state (56 atoms, 15 k-points, further k-points of its own for the field's response): 9.4 min on 16 vCPUs (Intel Xeon).", "pydefect, finite-size charge corrections, 27 runs: 2 to 6 s each on 4 vCPUs (AMD EPYC), summing to 90 s.", "Its runs, timed or not, include those on the perfect crystal, and any on an element, but not those behind its hull of competing phases."]}}